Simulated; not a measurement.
{"formula": "K3GdF6", "space_group": "P2_1/c", "property": "the optical frequencies, with the atoms that move in each", "method": {"name": "lattice dynamics at Γ, starting from the crystal as relaxed in r²SCAN+D3", "program": "our DFT code", "run_in": "r²SCAN+D3", "as_run": ["Our DFT code calculated the vibrations at Γ from displacements in r²SCAN+D3, for the relaxed crystal, in its magnetic order."], "in_general": "The harmonic frequencies at the zone centre of the primitive cell are calculated in the ground state's own method and magnetic order, for a metal or an insulator. They leave out the longitudinal shift, anharmonicity and the rest of the zone, so they can't show that a crystal is stable. Against 15 or more crystals' measurements, r²SCAN's and HSE06's highest frequency was typically 2 or 3% off, more if soft. Our DFT code gives the force constants, or VASP the forces on displaced atoms, from which our own scripts take them. The scripts impose the crystal's symmetry and the acoustic sum rule, and find the modes."}, "notes": ["Our DFT code calculated the vibrations at Γ from displacements in r²SCAN+D3, for the relaxed crystal, in its magnetic order."], "values": {"lowest_optical_vibration_at_Γ_in_cm⁻¹": 27, "highest_vibration_at_Γ_without_the_longitudinal_shift_in_cm⁻¹": 464}, "structure": {"cell": {"a": 6.299, "b": 6.589, "c": 10.754, "beta": 123.88}, "sites": [["K", "2a", 0, 0, 0], ["K", "4e", 0.2198, 0.0582, 0.742], ["Gd", "2d", 0.5, 0, 0.5], ["F", "4e", 0.163, 0.1796, 0.4468], ["F", "4e", 0.2465, 0.7289, 0.4199], ["F", "4e", 0.3995, 0.0677, 0.2712]], "relaxed_in": "r²SCAN+D3", "starting_structure": "a calculated one from the Materials Project"}, "notes_on_the_results": {"notes": ["Optical vibrations at Γ in cm⁻¹, each with the element that has the largest share of its kinetic energy: 27 (47% F), 39 (52% F), 57 (78% F), 58 (62% F), 61 (57% Gd), 69 (35% F), 75 (82% F), 76 (65% K), 83 (65% F), 89 (54% K), 103 (52% F), 104 (69% F), 106 (59% K), 108 (82% K), 109 (69% K), 110 (48% F), 120 (57% F), 123 (55% K), 125 (48% K), 133 (62% K), 134 (42% F), 136 (66% F), 146 (43% K), 149 (51% F), 153 (74% K), 155 (58% K), 157 (50% K), 160 (58% K), 161 (60% F), 170 (48% K), 174 (53% F), 180 (76% K), 188 (71% F), 190 (69% F), 198 (84% F), 207 (48% K), 209 (97% F), 212 (53% F), 216 (73% F), 217 (86% F), 217 (98% F), 220 (49% F), 225 (87% F), 237 (71% F), 240 (99% F), 349 (86% F), 352 (85% F), 355 (84% F), 362 (100% F), 369 (83% F), 372 (100% F), 373 (100% F), 375 (84% F), 383 (82% F), 397 (99% F), 461 (100% F), 464 (100% F). In a polar crystal these are the transverse frequencies.", "Each element's frequency in cm⁻¹, if one of its atoms moved in every primitive cell, all in step, with the other atoms held, as a root mean square over sites and directions: K 143, Gd 172 and F 253. The root mean square of all the frequencies at Γ, with the three acoustic ones as zero, is 218 cm⁻¹."]}, "run_times": {"this_calculation": ["Our DFT code, r²SCAN+D3 finite-difference Γ-point phonons with their ground state (20 atoms, 24 k-points, spin-polarised): 17 min on 16 vCPUs (Intel Xeon)."]}}